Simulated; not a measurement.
{"formula": "KAgTcBr6", "space_group": "P-31c", "property": "band gap", "method": {"name": "HSE06, without phonons or spin–orbit coupling", "program": "dft", "known_error": "In our one test on a magnet of a 4d or 5d metal HSE06's gap was about 2 eV wider than the measured one, and in 44 magnetic insulators of 3d metals it missed by 0.7 eV on average."}, "notes": ["Whether the gap is direct is judged in the zone of the magnetic cell, which is twice as large as the crystal's primitive cell and folds its bands.", "The remaining notes are on the crystal's structure and ground state.", "r²SCAN+rVV10 can choose the wrong magnetic order, or give one to a crystal that really has none."], "structure": {"cell": {"a": 7.091, "c": 13.104}, "sites": [["K", "2b", 0, 0, 0], ["Ag", "2c", "1/3", "2/3", 0.25], ["Tc", "2d", "2/3", "1/3", 0.25], ["Br", "12i", 0.0346, 0.3888, 0.6378]], "relaxed_in": "r²SCAN+rVV10", "starting_structure": "a calculated one from the Alexandria database"}, "values": {"band_gap_eV": 2.21, "gap_type": "direct", "least_direct_gap_eV": 2.21}, "ground_state": {"method": "r²SCAN+rVV10", "program": "dft", "energy_above_hull_meV_per_atom": 56, "band_gap_eV": 1.27, "magnetic_order": "antiferromagnetic"}, "run_times": {"this_property": ["HSE06 single point with band energies (36 atoms, 4 k-points, bands at 9 k-points, spin-polarised): 2.0 min on 32 vCPUs (AMD EPYC)."]}}